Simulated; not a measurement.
{"formula": "Sc6Ni16Si7", "space_group": "Fm-3m", "property": "magnetic ground state among collinear orders", "method": {"name": "r²SCAN", "program": "dft", "known_error": "On metals of V to Ni other than oxides and halides in our tests, it told rightly whether a magnet has a net moment or is an antiferromagnet in 82 of 96, made strong magnets' net moments 14% too large on average, and gave moments to 13 of 22 that have no magnetic order. Its competing phases and elements may have used one too. Put on one zero, their energies agreed within 0.13 meV per atom in nine of ten, but about one magnetic run in fifty ended in another state."}, "notes": ["The moments are spins alone, and a site's is that within a sphere whose radius is about 0.4 of its atom's shortest bond.", "A label such as Ni1 counts that element's sites, in the structure's order.", "The polarisation is averaged over about 0.1 eV."], "caution": "Some of these results are doubtful; see the notes after them.", "structure": {"cell": {"a": 11.354}, "sites": [["Sc", "24e", 0.2883, 0, 0], ["Ni", "32f", 0.1195, 0.1195, 0.1195], ["Ni", "32f", 0.3309, 0.3309, 0.3309], ["Si", "4a", 0, 0, 0], ["Si", "24d", 0, 0.25, 0.25]], "relaxed_in": "r²SCAN", "starting_structure": "a calculated one from the Materials Project"}, "values": {"magnetic_order": "ferromagnetic", "kind_of_order_is_decided_in_this_method": false, "net_moment_μB_per_formula_unit": 1.01, "magnetisation_T": 0.032, "site_moments_μB": {"Sc": 0.03, "Ni1": 0.04, "Ni2": 0.03}, "spin_polarisation_at_fermi_level_percent": 3, "list_of_orders": [{"order": "parallel spins", "energy_meV_per_magnetic_atom": 0}, {"order": "no moments", "energy_meV_per_magnetic_atom": 3.3}]}, "measured": ["Measurements find no magnetic order, down to 5 K, from the magnetic susceptibility, on a polycrystal (Holman et al., arXiv:0708.0179, 2007)."], "ground_state": {"method": "r²SCAN", "program": "dft", "energy_above_hull_meV_per_atom": 0}, "notes_on_the_results": {"notes": ["By their coarse meshes of k-points, the list's energies can be several meV off.", "The magnetic order is undecided, since the lowest states are too close to rank with confidence. One of them has no moments, and the values are for another. DFT often gives a metal weak moments that the real one lacks, so this one's may not be real.", "No state is clearly lower than this one, of those found from seven collinear starts. The list's distances and energies, per Sc or Ni atom, are from rougher runs with fewer k-points, on the structure relaxed from parallel spins. With the two compared states relaxed and with the full k-points, the best other state lies 2.6 meV per Sc or Ni atom higher. One rougher run, whose opposed spins are slight within the atomic spheres, ended 0.4 meV per Sc or Ni atom above parallel spins, and isn't counted among the other states."]}}